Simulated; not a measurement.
{"material": "amorphous SiO₂/largely crystalline HfO₂ with an oxide layer of 75% Ga and 25% Nd", "family": "dipole layers between amorphous silica and largely crystalline hafnia", "design": {"dopant": "Ga", "codopant": "Nd", "share": 25}, "added_cations_1e14_per_cm2": {"Ga": 5.44, "Nd": 1.81}, "method": "Learned potentials made this structure. NEP89 quenched the two films, and PET-MAD relaxed them, and then, with every mass set to 25 u, melted the middle of the stack at 5000 K, held it at 3200 K for 4.5 ps, cooled it to 1400 K in 9 ps and then to 100 K, and relaxed it. r²SCAN in our DFT code at 500 eV (PAW, Γ point, dipole correction) then relaxed it for up to 12 steps, towards 0.12 eV/Å. Atoms tagged 0 stayed where the potentials put them, and those tagged 2 moved as one body. The undoped stacks' and crystalline oxides' values were calculated beforehand in our DFT code, with the same PAW files. A threshold shift is the vacuum step of a blank, which is the same stack with a layer of HfO₂, less this stack's. The learned potential is poor for open 4f shells, so it melted La in place of Nd, and only the DFT relaxation tells the two apart. There Nd is trivalent, with its 4f electrons held in the core, so their levels are left out of the gap.", "check_against_measurements": "This method missed its check: for six elements, differences between mean shifts were 0.32 V off, where 0.25 was allowed and predicting no change gives 0.44. That supports a large change's direction, and not its size. The other quantities are unchecked. No measured shift was compared for Ga. No measured shift was compared for Nd.", "limits": "There is no silicon channel, gate metal or fixed charge, and the layer was put at the interface by hand. The potentials have no explicit long-range electrostatics. PET-MAD's energies favour large dipoles more than r²SCAN's do, so it probably exaggerates differences between layers. The slab's free faces can set its gap. The melt's height is fixed by an assumed volume for each oxide, which the added thickness mostly repeats.", "note": "This is one small glass. Its step scatters from glass to glass by 0.6 to 1.2 V, depending on the layer, so only the mean of many is a prediction. A state's shares are as our DFT code divides it among the atoms, and another division would give other shares.", "caution": "Some of these results are doubtful; see the notes after them.", "zero_of_the_shifts": "The blank only adds HfO₂ to HfO₂, which should shift nothing, yet its vacuum step lies 0.26 ± 0.05 V from that of the stack with no layer, for an unknown cause. So the zero of these shifts is unsure by about that much, and those from the blank were mostly more negative than the measured ones. This layer's mean shift is negative from the blank and positive from the stack with no layer, so the calculation doesn't show which way it moves a threshold.", "threshold_shift_of_all_cells_V": {"mean": -0.177, "standard_error": 0.075, "cells": 128, "mean_from_the_stack_with_no_layer": 0.088}, "r2SCAN": {"vacuum_step_hafnia_less_silica_eV": -2.405, "slab_gap_eV": 3.486, "highest_filled_state_shares": {"O": 0.95, "Si": 0.03, "Hf": 0.0, "Nd": 0.01, "Ga": 0.0}, "lowest_empty_state_shares": {"O": 0.39, "Si": 0.0, "Hf": 0.61, "Nd": 0.0, "Ga": 0.0}, "threshold_shift_V": 0.797, "largest_force_left_eV_per_angstrom": 0.282, "dopants": {"Ga": {"effective_coordination_number": 3.96, "oxygen_bond_angstrom": 1.86, "share_of_its_oxygens_on_Si": 0.43, "share_of_its_oxygens_on_Hf": 0.52}, "Nd": {"effective_coordination_number": 5.57, "oxygen_bond_angstrom": 2.438, "share_of_its_oxygens_on_Si": 0.46, "share_of_its_oxygens_on_Hf": 0.38}}, "Si_O_Si_bridges": 41, "oxygens_on_one_Si": 14, "O_O_bonds": 0}, "structure_from_the_learned_potentials": {"cell_angstrom": [10.5, 10.5, 29.0], "elements": "O O O Si O Si O Si O O O Si Si O Si O Si O O Si O O O Si Si O O O Si Si O Si O Si O Si O Si O Si O O Si O Si O O O O Si O O O O O O O O O O Si O Si O Si O O O O O Si O Hf Hf O Hf O O O O O O Hf O Hf Hf O Hf O Hf O O O O O Hf Hf Hf O O Hf O Hf O O O O Hf Hf O O O Hf O O O Hf O O Hf O O O Hf O O O O O O Hf O Hf O O O Hf O O Hf O O Hf O O Nd Ga O O Ga O O O O O Ga O Nd O Ga O O Ga Ga", "tags": "11101001101000111110100100000011100101010110010010110101001111001000111022211212212212111122111211121212112121212212112221222121211121221212122111111111111111111111", "positions_angstrom": [[2.631, 5.887, 10.163], [5.2, 2.72, 13.659], [4.72, 0.161, 9.951], [3.048, 6.274, 8.626], [5.796, 5.767, 10.064], [3.704, 4.766, 6.161], [3.866, 1.414, 7.672], [4.622, 3.073, 12.185], [0.605, 8.522, 12.235], [5.513, 8.206, 5.546], [7.746, 2.082, 12.583], [8.765, 9.824, 6.479], [5.03, 0.634, 8.488], [2.208, 0.648, 5.723], [3.603, 0.327, 11.07], [7.002, 10.35, 11.567], [5.652, 7.152, 9.227], [8.603, 8.24, 11.494], [8.427, 1.504, 10.018], [8.962, 6.721, 6.67], [1.391, 5.527, 12.581], [8.94, 5.704, 7.95], [10.147, 10.12, 5.635], [1.922, 6.378, 13.931], [7.987, 1.631, 8.466], [7.657, 6.452, 5.7], [0.04, 3.918, 9.107], [5.44, 9.821, 7.597], [5.764, 9.775, 5.99], [8.961, 4.293, 8.746], [10.192, 4.38, 16.286], [7.045, 8.724, 11.6], [0.639, 1.486, 9.429], [3.611, 1.467, 6.071], [2.461, 5.691, 5.558], [6.704, 4.704, 10.924], [8.666, 0.412, 7.669], [0.148, 7.613, 19.015], [1.766, 6.825, 7.805], [0.973, 10.413, 9.276], [6.324, 6.992, 7.744], [8.014, 4.397, 10.017], [2.404, 4.871, 11.415], [6.371, 1.542, 8.538], [6.106, 6.777, 6.138], [2.035, 9.797, 14.404], [8.414, 3.063, 7.817], [5.112, 5.533, 5.735], [2.245, 10.298, 10.321], [1.471, 6.856, 6.196], [6.261, 8.237, 10.266], [10.332, 9.436, 9.873], [4.819, 0.511, 5.395], [2.622, 5.277, 14.898], [8.879, 8.308, 7.075], [3.737, 4.438, 12.232], [3.632, 4.993, 7.782], [3.628, 3.132, 5.749], [3.822, 9.766, 12.274], [10.106, 2.945, 11.617], [9.918, 9.194, 11.415], [7.324, 5.094, 12.354], [1.202, 9.896, 6.141], [1.726, 8.403, 5.661], [8.203, 0.973, 11.52], [1.096, 9.805, 7.745], [4.09, 7.516, 8.825], [7.354, 10.024, 5.662], [9.526, 0.158, 12.028], [1.92, 3.493, 10.742], [0.496, 2.888, 10.282], [10.402, 6.494, 5.928], [4.137, 9.382, 23.171], [9.394, 9.377, 23.184], [5.284, 0.629, 23.605], [3.376, 9.43, 19.354], [9.567, 4.181, 19.441], [0.357, 2.377, 21.787], [10.481, 0.038, 16.236], [5.609, 5.881, 21.786], [5.28, 4.132, 23.601], [4.814, 5.549, 17.491], [4.133, 5.878, 23.171], [8.14, 2.377, 21.601], [8.478, 0.35, 15.871], [1.475, 0.629, 22.069], [9.647, 0.563, 19.751], [0.583, 3.925, 17.993], [6.444, 0.264, 15.101], [8.381, 5.882, 19.505], [0.36, 9.379, 21.788], [8.135, 5.881, 21.6], [1.842, 0.658, 19.959], [7.021, 4.275, 19.959], [1.766, 4.097, 19.93], [1.469, 7.628, 22.065], [5.884, 4.014, 18.297], [5.914, 0.758, 18.3], [7.076, 7.667, 19.365], [2.843, 0.634, 23.544], [0.695, 0.516, 18.171], [0.037, 7.623, 23.599], [3.158, 5.74, 19.487], [5.279, 7.629, 23.602], [8.5, 6.173, 14.786], [9.005, 9.171, 14.737], [8.098, 0.629, 23.562], [5.668, 7.518, 17.642], [4.134, 2.378, 23.173], [5.086, 9.465, 17.946], [2.882, 5.875, 21.582], [9.488, 7.587, 20.173], [1.471, 4.127, 22.066], [2.888, 9.39, 21.584], [7.482, 5.521, 17.648], [5.615, 9.382, 21.792], [8.625, 2.329, 19.471], [4.365, 4.131, 19.694], [2.84, 4.13, 23.54], [9.391, 2.375, 23.183], [0.354, 5.876, 21.783], [10.023, 6.405, 18.079], [8.094, 7.63, 23.557], [6.725, 4.13, 22.083], [0.036, 4.126, 23.601], [8.246, 2.197, 15.116], [2.887, 2.377, 21.583], [1.901, 2.329, 17.908], [2.84, 7.631, 23.534], [7.061, 0.577, 19.969], [8.464, 9.445, 19.5], [3.956, 7.649, 16.363], [9.389, 5.875, 23.182], [7.765, 10.239, 17.672], [8.093, 4.128, 23.557], [8.143, 9.387, 21.601], [3.18, 2.348, 19.459], [0.041, 0.626, 23.604], [4.185, 7.482, 19.326], [6.729, 0.63, 22.086], [4.712, 2.385, 17.889], [5.614, 2.379, 21.793], [6.724, 7.63, 22.084], [2.144, 5.425, 17.771], [9.926, 2.177, 17.917], [4.603, 9.106, 14.692], [7.738, 7.797, 14.483], [2.295, 9.795, 17.827], [3.074, 7.417, 13.391], [0.456, 9.087, 15.022], [1.593, 7.484, 19.749], [5.769, 3.367, 11.067], [7.21, 2.438, 18.045], [6.537, 8.238, 13.095], [6.571, 7.967, 15.938], [6.685, 1.821, 14.104], [0.811, 7.233, 14.804], [9.087, 4.034, 13.303], [3.713, 1.805, 11.682], [2.244, 8.963, 12.771], [10.26, 9.037, 18.369], [4.404, 0.666, 19.716], [3.25, 5.976, 16.395], [8.98, 5.683, 16.443]]}, "structure_after_r2SCAN": {"cell_angstrom": [10.5, 10.5, 29.0], "elements": "O O O Si O Si O Si O O O Si Si O Si O Si O O Si O O O Si Si O O O Si Si O Si O Si O Si O Si O Si O O Si O Si O O O O Si O O O O O O O O O O Si O Si O Si O O O O O Si O Hf Hf O Hf O O O O O O Hf O Hf Hf O Hf O Hf O O O O O Hf Hf Hf O O Hf O Hf O O O O Hf Hf O O O Hf O O O Hf O O Hf O O O Hf O O O O O O Hf O Hf O O O Hf O O Hf O O Hf O O Nd Ga O O Ga O O O O O Ga O Nd O Ga O O Ga Ga", "tags": "11101001101000111110100100000011100101010110010010110101001111001000111022211212212212111122111211121212112121212212112221222121211121221212122111111111111111111111", "positions_angstrom": [[2.617, 5.842, 10.128], [5.194, 2.73, 13.667], [4.711, 0.162, 9.941], [3.048, 6.274, 8.626], [5.76, 5.723, 10.037], [3.704, 4.766, 6.161], [3.866, 1.414, 7.672], [4.603, 3.007, 12.174], [0.562, 8.649, 12.424], [5.513, 8.206, 5.546], [7.596, 2.045, 12.48], [8.765, 9.824, 6.479], [5.03, 0.634, 8.488], [2.208, 0.648, 5.723], [3.628, 0.249, 11.086], [6.968, 10.29, 11.512], [5.642, 7.108, 9.204], [8.606, 8.205, 11.5], [8.44, 1.473, 9.999], [8.962, 6.721, 6.67], [1.238, 5.315, 12.345], [8.94, 5.704, 7.95], [10.147, 10.12, 5.635], [1.858, 6.113, 13.668], [7.987, 1.631, 8.466], [7.657, 6.452, 5.7], [0.04, 3.918, 9.107], [5.44, 9.821, 7.597], [5.764, 9.775, 5.99], [8.961, 4.293, 8.746], [10.187, 4.025, 15.798], [7.03, 8.672, 11.526], [0.618, 1.416, 9.36], [3.611, 1.467, 6.071], [2.461, 5.691, 5.558], [6.649, 4.64, 10.893], [8.666, 0.412, 7.669], [0.236, 7.213, 18.548], [1.766, 6.825, 7.805], [0.986, 10.356, 9.281], [6.324, 6.992, 7.744], [7.997, 4.361, 10.016], [2.384, 4.729, 11.277], [6.371, 1.542, 8.538], [6.106, 6.777, 6.138], [2.288, 9.419, 14.293], [8.414, 3.063, 7.817], [5.112, 5.533, 5.735], [2.236, 10.244, 10.372], [1.471, 6.856, 6.196], [6.296, 8.206, 10.183], [10.394, 9.348, 9.933], [4.819, 0.511, 5.395], [2.522, 4.929, 14.55], [8.879, 8.308, 7.075], [3.68, 4.34, 12.162], [3.632, 4.993, 7.782], [3.628, 3.132, 5.749], [3.944, 9.59, 12.176], [10.172, 2.829, 11.557], [9.893, 9.198, 11.456], [7.236, 5.012, 12.331], [1.202, 9.896, 6.141], [1.726, 8.403, 5.661], [8.135, 0.936, 11.471], [1.096, 9.805, 7.745], [4.09, 7.516, 8.825], [7.354, 10.024, 5.662], [9.459, 0.155, 12.022], [2.0, 3.344, 10.558], [0.517, 2.815, 10.204], [10.402, 6.494, 5.928], [4.236, 8.951, 22.676], [9.492, 8.946, 22.688], [5.382, 0.198, 23.11], [3.507, 9.033, 18.892], [9.645, 3.712, 18.899], [0.456, 1.946, 21.292], [10.688, -0.216, 15.778], [5.708, 5.45, 21.291], [5.378, 3.701, 23.105], [4.818, 5.121, 17.132], [4.232, 5.447, 22.675], [8.238, 1.946, 21.105], [8.728, 0.293, 15.663], [1.573, 0.198, 21.574], [9.77, 0.158, 19.292], [0.625, 3.489, 17.463], [6.321, 0.268, 15.286], [8.474, 5.457, 19.044], [0.459, 8.948, 21.293], [8.233, 5.45, 21.104], [1.974, 0.23, 19.488], [7.13, 3.825, 19.48], [1.847, 3.66, 19.446], [1.568, 7.197, 21.57], [5.944, 3.594, 17.841], [5.993, 0.35, 17.633], [7.148, 7.232, 19.026], [2.942, 0.203, 23.049], [0.821, 0.089, 17.726], [0.135, 7.192, 23.103], [3.24, 5.301, 18.995], [5.378, 7.198, 23.107], [8.636, 6.027, 14.439], [8.983, 9.058, 14.5], [8.196, 0.198, 23.067], [5.755, 7.054, 17.284], [4.233, 1.947, 22.678], [5.172, 9.022, 17.496], [2.981, 5.444, 21.086], [9.589, 7.17, 19.709], [1.569, 3.696, 21.571], [2.987, 8.959, 21.088], [7.518, 5.188, 17.214], [5.713, 8.951, 21.296], [8.666, 1.87, 18.977], [4.46, 3.691, 19.271], [2.938, 3.699, 23.044], [9.49, 1.944, 22.688], [0.453, 5.445, 21.288], [10.099, 5.994, 17.633], [8.193, 7.199, 23.061], [6.824, 3.699, 21.587], [0.135, 3.695, 23.106], [8.293, 2.072, 14.848], [2.986, 1.946, 21.087], [1.927, 1.902, 17.447], [2.939, 7.2, 23.039], [7.152, 0.179, 19.449], [8.551, 9.049, 19.031], [4.052, 7.215, 16.0], [9.487, 5.444, 22.687], [7.913, 9.841, 17.248], [8.192, 3.697, 23.061], [8.242, 8.956, 21.105], [3.278, 1.935, 18.963], [0.139, 0.195, 23.108], [4.266, 7.061, 18.927], [6.828, 0.199, 21.59], [4.758, 2.02, 17.375], [5.712, 1.948, 21.297], [6.823, 7.199, 21.588], [2.17, 4.979, 17.324], [9.891, 1.666, 17.307], [4.658, 8.871, 14.571], [7.803, 7.639, 14.232], [2.394, 9.35, 17.378], [3.028, 7.088, 13.058], [0.533, 8.826, 14.598], [1.674, 7.048, 19.273], [5.7, 3.303, 11.006], [7.281, 2.041, 17.537], [6.485, 8.15, 12.981], [6.644, 7.644, 15.664], [6.619, 1.722, 14.085], [0.822, 6.969, 14.606], [9.041, 3.873, 13.154], [3.714, 1.683, 11.791], [2.384, 8.724, 12.582], [10.346, 8.621, 17.878], [4.519, 0.286, 19.157], [3.301, 5.585, 15.977], [9.091, 5.436, 16.048]]}, "notes_on_the_results": {"known_limit": "Where our DFT code holds a lanthanide's 4f shell in the core, it uses pslibrary's PAW files with an added f projector. That projector was set by agreement with VASP, so a repeat in VASP isn't wholly independent. "}, "run_times": ["melt and quench of 2 cells with the learned potential PET-MAD, 64 runs (164 atoms): 2,640 to 5,559 s each on 4 vCPUs (AMD EPYC, Intel Xeon).", "r²SCAN relaxation in our DFT code, 128 runs (164 atoms): 117 to 1,167 s each on 16 vCPUs (AMD EPYC, Intel Xeon).", "HSE06 single point in our DFT code, 4 runs (164 atoms): 481 to 775 s each on 16 vCPUs (AMD EPYC, Intel Xeon)."]}